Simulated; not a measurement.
{"formula": "ScAsTe", "space_group": "Pnma", "property": "band gap under pressure", "method": {"name": "r²SCAN, from cells of slightly less and more volume with the shape and atoms relaxed, at 0 K", "program": "dft", "known_error": "In our tests of r²SCAN on nine mostly stiff crystals without moments, the gap's dE/d ln V was on average 1.0 eV from the measured one and its dE/dP 7 meV per GPa, though a soft crystal's error per GPa can be many times that."}, "notes": ["The slopes leave out spin–orbit coupling, which can change them."], "caution": "Some of these results are doubtful; see the notes after them.", "values": {"gap_slope_with_pressure_meV_per_GPa": 2.8, "gap_slope_with_log_volume_eV": -0.2, "least_direct_gap_slope_with_log_volume_eV": -0.89, "hydrostatic_bulk_modulus_GPa": 72.9}, "structure": {"cell": {"a": 7.244, "b": 3.924, "c": 9.496}, "sites": [["Sc", "4c", 0.2366, 0.25, 0.1586], ["As", "4c", 0.1012, 0.25, 0.4589], ["Te", "4c", 0.0787, 0.25, 0.8505]], "relaxed_in": "r²SCAN", "starting_structure": "a calculated one from the Alexandria database"}, "ground_state": {"method": "r²SCAN", "program": "dft", "energy_above_hull_meV_per_atom": 53, "band_gap_eV": 0.3, "band_gap_with_spin_orbit_eV": 0.27, "magnetic_order": "none"}, "notes_on_the_results": {"notes": ["With 1% less and more volume (steps of 0.01 in ln V), and the shape and atoms relaxed, the pressure changes by +0.75 and −0.71 GPa, which is a bulk modulus of 72.9 GPa. Each 1% of volume changes a by 0.28%, b by 0.29% and c by 0.43%.", "The r²SCAN gap changes by +1 meV when squeezed and by −3 meV when stretched, so dE/d ln V is −0.20 eV and dE/dP is 2.8 meV per GPa. The two sides differ, so that slope is rough.", "The least direct gap changes by +9 meV when squeezed and by −9 meV when stretched, so its dE/d ln V is −0.89 eV and its dE/dP is 12.3 meV per GPa.", "A slope of under 1 eV in the volume is within the method's error, so even its sign is unsure.", "The remaining notes are on the crystal's structure and ground state.", "In r²SCAN, a gap as narrow as this crystal's is often half the real one, or less."]}, "run_times": {"this_property": ["r²SCAN relaxation in a fixed cell, 6 runs (12 atoms, 144 k-points): from 12 s (3 steps) to 22 s (5 steps) on 16 vCPUs (AMD EPYC), summing to 97 s.", "r²SCAN single point with band energies, 3 runs (12 atoms, 96 k-points, bands at 38 k-points): 21 to 22 s each on 4 vCPUs (AMD EPYC), summing to 65 s.", "Together these used 30 vCPU-minutes."]}}